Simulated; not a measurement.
{"material": "amorphous Tm₀.₉Ti₀.₁O₁.₅₅ on 4H-SiC", "family": "amorphous insulators on GaN and silicon carbide", "design": {"channel": "4H-SiC", "host": "Tm", "guest": "Ti", "share": 0.1, "nitrogen": 0}, "what": "one periodic stack of partly crystallised Tm₀.₉Ti₀.₁O₁.₅₅ and 4H-SiC(0001), with two interfaces", "formula": "Ti4Tm32C120H24O68Si120", "method": "Quenched from the melt with the learned potential PET-MAD, and partly relaxed in r²SCAN (our DFT code) with the channel's inner planes held. The barriers use this stack's line-up, HSE06 edges for the channel, and dielectric-dependent PBE0 edges for the vibrating glass. The channel is two mirrored halves, whose backs are capped with hydrogen and face each other across a gap.", "check_against_measurements": {"summary": "Barriers for holes were compared with 18 photoemission values from three groups, mostly of simple oxides on GaN. A change of insulator within one group's values was 0.63 eV off, against 1.03 eV for predicting no change, but among the metal oxides alone it was hardly better than predicting no change. Barriers for electrons failed the same check (1.6 eV off, no better than no change), and oxynitrides, the interface's own dipole and the other properties are unchecked.", "properties": {"barrier for holes": {"bar": "missed, with an error in a change of 0.63 eV, where 0.5 was allowed and predicting no change gives 1.03", "least_change_taken_as_resolved": "0.65 eV"}}, "failed": {"barrier for electrons": "an error in a change of 1.63 eV, against a bar of 0.50 and 1.60 for predicting no change"}}, "known_limit": "Against 12 measured cases on GaN and SiC, ten of this method's conduction edges were within about 0.8 eV, as often high as low. MgO's was about 3 eV too low, and that of an oxide of Al and Ti 1.5 eV too high. So a change in the barrier for electrons between insulators was no better than predicting none. Where our DFT code holds a lanthanide's 4f shell in the core, it uses pslibrary's PAW files with an added f projector. That projector was set by agreement with VASP, so a repeat in VASP isn't wholly independent.", "caveats": ["The learned potential treated Tm as Lu. DFT has Tm with its 4f shell in the core, so the edges leave out any 4f levels.", "By our own rule, a cell is partly crystallised if its cations' strongest Bragg peak is over half a perfect crystal's. Glassy ones have 0.15 to 0.4 of it, and some lie between.", "The hybrid's gaps of these glasses can miss those of real films by about 2 eV either way. Silica's is 9.9 eV against a measured 8.9 (Afanas'ev and Stesmans, 2000), and MgO's barriers on GaN are 2.3 eV for holes and 0.1 for electrons, against a measured 1.2 and 2.8 (Supardan and colleagues, 2019)."], "quench_ps": 13.8, "partly_crystallised": true, "strongest_bragg_peak_of_the_cations": 0.55, "barriers_ev": {"electrons": 0.205, "holes": 2.319}, "r2scan_gap_at_one_k_point_ev": 1.704, "largest_force_left_ev_angstrom": 0.068, "structure_from_learned_potential": {"lattice_angstrom": [[9.228, 5.328, 0.0], [-9.228, 5.328, 0.0], [0.0, 0.0, 44.178]], "sites_fractional": [["Si", 0.0056, 0.5037, 0.6199], ["Si", 0.169, 0.8333, 0.621], ["Si", 0.9998, 0.9945, 0.6211], ["Si", 0.1646, 0.3253, 0.6202], ["Si", 0.3368, 0.6717, 0.6209], ["Si", 0.3349, 0.164, 0.621], ["Si", 0.4991, 0.4971, 0.6198], ["Si", 0.6672, 0.8303, 0.6198], ["Si", 0.5073, 0.001, 0.6194], ["Si", 0.6692, 0.3339, 0.6203], ["Si", 0.8306, 0.6636, 0.6211], ["Si", 0.8366, 0.1713, 0.6205], ["C", 0.1706, 0.6696, 0.606], ["C", 0.3365, 0.9991, 0.6066], ["C", 0.167, 0.1615, 0.6063], ["C", 0.3318, 0.4985, 0.6072], ["C", 0.5031, 0.8332, 0.6055], ["C", 0.5008, 0.3316, 0.6064], ["C", 0.666, 0.6638, 0.6059], ["C", 0.8348, 0.0006, 0.6071], ["C", 0.6703, 0.1692, 0.6056], ["C", 0.8352, 0.5004, 0.6064], ["C", 0.9995, 0.8292, 0.6067], ["C", 0.0032, 0.3343, 0.6061], ["Si", 0.1674, 0.6674, 0.5634], ["Si", 0.3336, 0.9998, 0.5636], ["Si", 0.1666, 0.1656, 0.5635], ["Si", 0.3327, 0.4998, 0.5638], ["Si", 0.5003, 0.8331, 0.5631], ["Si", 0.5, 0.3329, 0.5635], ["Si", 0.6665, 0.6661, 0.5632], ["Si", 0.8336, 0.0003, 0.5638], ["Si", 0.6674, 0.1673, 0.5631], ["Si", 0.8335, 0.5003, 0.5635], ["Si", 0.9998, 0.8324, 0.5637], ["Si", 0.0005, 0.3334, 0.5633], ["C", 0.1667, 0.5, 0.5492], ["C", 0.3333, 0.8333, 0.5492], ["C", 0.1667, 1.0, 0.5492], ["C", 0.3333, 0.3333, 0.5492], ["C", 0.5, 0.6667, 0.5492], ["C", 0.5, 0.1667, 0.5492], ["C", 0.6667, 0.5, 0.5492], ["C", 0.8333, 0.8333, 0.5492], ["C", 0.6667, 1.0, 0.5492], ["C", 0.8333, 0.3333, 0.5492], ["C", 0.0, 0.6667, 0.5492], ["C", 0.0, 0.1667, 0.5492], ["Si", 0.1667, 0.5, 0.5063], ["Si", 0.3333, 0.8333, 0.5063], ["Si", 0.1667, 1.0, 0.5063], ["Si", 0.3333, 0.3333, 0.5063], ["Si", 0.5, 0.6667, 0.5063], ["Si", 0.5, 0.1667, 0.5063], ["Si", 0.6667, 0.5, 0.5063], ["Si", 0.8333, 0.8333, 0.5063], ["Si", 0.6667, 1.0, 0.5063], ["Si", 0.8333, 0.3333, 0.5063], ["Si", 0.0, 0.6667, 0.5063], ["Si", 0.0, 0.1667, 0.5063], ["C", 0.1667, 0.6667, 0.4921], ["C", 0.3333, 0.0, 0.4921], ["C", 0.1667, 0.1667, 0.4921], ["C", 0.3333, 0.5, 0.4921], ["C", 0.5, 0.8333, 0.4921], ["C", 0.5, 0.3333, 0.4921], ["C", 0.6667, 0.6667, 0.4921], ["C", 0.8333, 0.0, 0.4921], ["C", 0.6667, 0.1667, 0.4921], ["C", 0.8333, 0.5, 0.4921], ["C", 0.0, 0.8333, 0.4921], ["C", 0.0, 0.3333, 0.4921], ["Si", 0.1667, 0.6667, 0.4493], ["Si", 0.3333, 0.0, 0.4493], ["Si", 0.1667, 0.1667, 0.4493], ["Si", 0.3333, 0.5, 0.4493], ["Si", 0.5, 0.8333, 0.4493], ["Si", 0.5, 0.3333, 0.4493], ["Si", 0.6667, 0.6667, 0.4493], ["Si", 0.8333, 0.0, 0.4493], ["Si", 0.6667, 0.1667, 0.4493], ["Si", 0.8333, 0.5, 0.4493], ["Si", 0.0, 0.8333, 0.4493], ["Si", 0.0, 0.3333, 0.4493], ["C", 1.0, 0.5, 0.4352], ["C", 0.1667, 0.8333, 0.4352], ["C", 0.0, 0.0, 0.4352], ["C", 0.1667, 0.3333, 0.4352], ["C", 0.3333, 0.6667, 0.4352], ["C", 0.3333, 0.1667, 0.4352], ["C", 0.5, 0.5, 0.4352], ["C", 0.6667, 0.8333, 0.4352], ["C", 0.5, 1.0, 0.4352], ["C", 0.6667, 0.3333, 0.4352], ["C", 0.8333, 0.6667, 0.4352], ["C", 0.8333, 0.1667, 0.4352], ["Si", 1.0, 0.5, 0.3923], ["Si", 0.1667, 0.8333, 0.3923], ["Si", 0.0, 0.0, 0.3923], ["Si", 0.1667, 0.3333, 0.3923], ["Si", 0.3333, 0.6667, 0.3923], ["Si", 0.3333, 0.1667, 0.3923], ["Si", 0.5, 0.5, 0.3923], ["Si", 0.6667, 0.8333, 0.3923], ["Si", 0.5, 1.0, 0.3923], ["Si", 0.6667, 0.3333, 0.3923], ["Si", 0.8333, 0.6667, 0.3923], ["Si", 0.8333, 0.1667, 0.3923], ["C", 0.1667, 0.6667, 0.3781], ["C", 0.3333, 0.0, 0.3781], ["C", 0.1667, 0.1667, 0.3781], ["C", 0.3333, 0.5, 0.3781], ["C", 0.5, 0.8333, 0.3781], ["C", 0.5, 0.3333, 0.3781], ["C", 0.6667, 0.6667, 0.3781], ["C", 0.8333, 0.0, 0.3781], ["C", 0.6667, 0.1667, 0.3781], ["C", 0.8333, 0.5, 0.3781], ["C", 0.0, 0.8333, 0.3781], ["C", 0.0, 0.3333, 0.3781], ["H", 0.1667, 0.6667, 0.3538], ["H", 0.3333, 0.0, 0.3538], ["H", 0.1667, 0.1667, 0.3538], ["H", 0.3333, 0.5, 0.3538], ["H", 0.5, 0.8333, 0.3538], ["H", 0.5, 0.3333, 0.3538], ["H", 0.6667, 0.6667, 0.3538], ["H", 0.8333, 0.0, 0.3538], ["H", 0.6667, 0.1667, 0.3538], ["H", 0.8333, 0.5, 0.3538], ["H", 0.0, 0.8333, 0.3538], ["H", 0.0, 0.3333, 0.3538], ["Si", 0.0014, 0.5068, 0.9992], ["Si", 0.1681, 0.8361, 0.0009], ["Si", 0.996, 0.9957, 0.0011], ["Si", 0.163, 0.3336, 0.0011], ["Si", 0.3338, 0.6698, 0.0017], ["Si", 0.3306, 0.1687, 0.9986], ["Si", 0.4997, 0.504, 0.0019], ["Si", 0.6677, 0.8447, 0.9982], ["Si", 0.4995, 0.0033, 0.9985], ["Si", 0.6659, 0.3406, 0.9986], ["Si", 0.8285, 0.6689, 0.0019], ["Si", 0.8341, 0.1747, 0.9998], ["C", 0.1669, 0.6695, 0.0149], ["C", 0.334, 0.0041, 0.0138], ["C", 0.1635, 0.1661, 0.0143], ["C", 0.3317, 0.5007, 0.0148], ["C", 0.5007, 0.838, 0.0143], ["C", 0.4991, 0.3356, 0.0137], ["C", 0.6649, 0.6741, 0.0143], ["C", 0.8335, 0.006, 0.014], ["C", 0.6652, 0.1724, 0.013], ["C", 0.832, 0.5029, 0.014], ["C", 0.9983, 0.8314, 0.0151], ["C", 0.9995, 0.339, 0.0143], ["Si", 0.1665, 0.667, 0.0572], ["Si", 0.3338, 0.0009, 0.0566], ["Si", 0.1661, 0.1664, 0.0569], ["Si", 0.333, 0.4999, 0.0574], ["Si", 0.5006, 0.8346, 0.0568], ["Si", 0.4999, 0.3331, 0.0568], ["Si", 0.6663, 0.6687, 0.0571], ["Si", 0.8331, 0.0012, 0.0568], ["Si", 0.6661, 0.1678, 0.0564], ["Si", 0.833, 0.5, 0.0569], ["Si", 0.9999, 0.8328, 0.0575], ["Si", 0.9997, 0.3342, 0.057], ["C", 0.1667, 0.5, 0.0711], ["C", 0.3333, 0.8333, 0.0711], ["C", 0.1667, 1.0, 0.0711], ["C", 0.3333, 0.3333, 0.0711], ["C", 0.5, 0.6667, 0.0711], ["C", 0.5, 0.1667, 0.0711], ["C", 0.6667, 0.5, 0.0711], ["C", 0.8333, 0.8333, 0.0711], ["C", 0.6667, 1.0, 0.0711], ["C", 0.8333, 0.3333, 0.0711], ["C", 0.0, 0.6667, 0.0711], ["C", 0.0, 0.1667, 0.0711], ["Si", 0.1667, 0.5, 0.114], ["Si", 0.3333, 0.8333, 0.114], ["Si", 0.1667, 1.0, 0.114], ["Si", 0.3333, 0.3333, 0.114], ["Si", 0.5, 0.6667, 0.114], ["Si", 0.5, 0.1667, 0.114], ["Si", 0.6667, 0.5, 0.114], ["Si", 0.8333, 0.8333, 0.114], ["Si", 0.6667, 1.0, 0.114], ["Si", 0.8333, 0.3333, 0.114], ["Si", 0.0, 0.6667, 0.114], ["Si", 0.0, 0.1667, 0.114], ["C", 0.1667, 0.6667, 0.1283], ["C", 0.3333, 0.0, 0.1283], ["C", 0.1667, 0.1667, 0.1283], ["C", 0.3333, 0.5, 0.1283], ["C", 0.5, 0.8333, 0.1283], ["C", 0.5, 0.3333, 0.1283], ["C", 0.6667, 0.6667, 0.1283], ["C", 0.8333, 0.0, 0.1283], ["C", 0.6667, 0.1667, 0.1283], ["C", 0.8333, 0.5, 0.1283], ["C", 0.0, 0.8333, 0.1283], ["C", 0.0, 0.3333, 0.1283], ["Si", 0.1667, 0.6667, 0.171], ["Si", 0.3333, 0.0, 0.171], ["Si", 0.1667, 0.1667, 0.171], ["Si", 0.3333, 0.5, 0.171], ["Si", 0.5, 0.8333, 0.171], ["Si", 0.5, 0.3333, 0.171], ["Si", 0.6667, 0.6667, 0.171], ["Si", 0.8333, 0.0, 0.171], ["Si", 0.6667, 0.1667, 0.171], ["Si", 0.8333, 0.5, 0.171], ["Si", 0.0, 0.8333, 0.171], ["Si", 0.0, 0.3333, 0.171], ["C", 1.0, 0.5, 0.1851], ["C", 0.1667, 0.8333, 0.1851], ["C", 0.0, 0.0, 0.1851], ["C", 0.1667, 0.3333, 0.1851], ["C", 0.3333, 0.6667, 0.1851], ["C", 0.3333, 0.1667, 0.1851], ["C", 0.5, 0.5, 0.1851], ["C", 0.6667, 0.8333, 0.1851], ["C", 0.5, 1.0, 0.1851], ["C", 0.6667, 0.3333, 0.1851], ["C", 0.8333, 0.6667, 0.1851], ["C", 0.8333, 0.1667, 0.1851], ["Si", 1.0, 0.5, 0.228], ["Si", 0.1667, 0.8333, 0.228], ["Si", 0.0, 0.0, 0.228], ["Si", 0.1667, 0.3333, 0.228], ["Si", 0.3333, 0.6667, 0.228], ["Si", 0.3333, 0.1667, 0.228], ["Si", 0.5, 0.5, 0.228], ["Si", 0.6667, 0.8333, 0.228], ["Si", 0.5, 1.0, 0.228], ["Si", 0.6667, 0.3333, 0.228], ["Si", 0.8333, 0.6667, 0.228], ["Si", 0.8333, 0.1667, 0.228], ["C", 0.1667, 0.6667, 0.2423], ["C", 0.3333, 0.0, 0.2423], ["C", 0.1667, 0.1667, 0.2423], ["C", 0.3333, 0.5, 0.2423], ["C", 0.5, 0.8333, 0.2423], ["C", 0.5, 0.3333, 0.2423], ["C", 0.6667, 0.6667, 0.2423], ["C", 0.8333, 0.0, 0.2423], ["C", 0.6667, 0.1667, 0.2423], ["C", 0.8333, 0.5, 0.2423], ["C", 0.0, 0.8333, 0.2423], ["C", 0.0, 0.3333, 0.2423], ["H", 0.1667, 0.6667, 0.2665], ["H", 0.3333, 0.0, 0.2665], ["H", 0.1667, 0.1667, 0.2665], ["H", 0.3333, 0.5, 0.2665], ["H", 0.5, 0.8333, 0.2665], ["H", 0.5, 0.3333, 0.2665], ["H", 0.6667, 0.6667, 0.2665], ["H", 0.8333, 0.0, 0.2665], ["H", 0.6667, 0.1667, 0.2665], ["H", 0.8333, 0.5, 0.2665], ["H", 0.0, 0.8333, 0.2665], ["H", 0.0, 0.3333, 0.2665], ["O", 0.8373, 0.1868, 0.6577], ["O", 0.0383, 0.7255, 0.7711], ["O", 0.16, 0.4252, 0.7194], ["Tm", 0.2373, 0.9891, 0.7522], ["O", 0.5401, 0.5408, 0.9069], ["O", 0.6656, 0.8214, 0.657], ["O", 0.1837, 0.1738, 0.8507], ["O", 0.333, 0.6649, 0.9648], ["O", 0.7982, 0.6927, 0.7239], ["O", 0.6339, 0.3442, 0.7806], ["Tm", 0.1319, 0.5877, 0.744], ["Tm", 0.3627, 0.9571, 0.6881], ["O", 0.5967, 0.4286, 0.847], ["O", 0.4467, 0.463, 0.7126], ["Tm", 0.7765, 0.6376, 0.8615], ["O", 0.4462, 0.0202, 0.7707], ["Ti", 0.6052, 0.4564, 0.8058], ["Tm", 0.1041, 0.1217, 0.6927], ["O", 0.3374, 0.1609, 0.6582], ["O", 0.1898, 0.9581, 0.8097], ["O", 0.9655, 0.5666, 0.7138], ["O", 0.7233, 0.0108, 0.77], ["Tm", 0.4072, 0.944, 0.8159], ["O", 0.0011, 0.4061, 0.8855], ["Tm", 0.6435, 0.6607, 0.69], ["Tm", 0.0197, 0.2136, 0.8768], ["O", 0.2731, 0.8107, 0.7262], ["O", 0.3379, 0.8727, 0.8611], ["O", 0.3914, 0.1468, 0.8833], ["Tm", 0.3354, 0.8213, 0.9339], ["O", 0.9983, 0.5138, 0.9627], ["O", 0.2209, 0.3146, 0.9047], ["Tm", 0.4905, 0.847, 0.7506], ["O", 0.1415, 0.5792, 0.8243], ["O", 0.3215, 0.1723, 0.9622], ["Tm", 0.302, 0.397, 0.7522], ["O", 0.6945, 0.1861, 0.9132], ["O", 0.1575, 0.362, 0.7936], ["Tm", 0.9919, 0.7521, 0.6904], ["O", 0.9246, 0.9198, 0.7933], ["Ti", 0.6647, 0.5209, 0.9392], ["O", 0.9977, 0.9803, 0.6579], ["Tm", 0.847, 0.913, 0.7431], ["O", 0.2054, 0.1697, 0.7618], ["Tm", 0.8765, 0.3759, 0.9272], ["O", 0.6789, 0.8744, 0.9615], ["Tm", 0.3389, 0.5807, 0.8099], ["O", 0.492, 0.8094, 0.8053], ["O", 0.8162, 0.6611, 0.6587], ["Tm", 0.8542, 0.3682, 0.6859], ["O", 0.316, 0.6419, 0.9059], ["O", 0.9956, 0.7532, 0.8469], ["Ti", 0.7148, 0.0331, 0.9334], ["O", 0.6737, 0.3729, 0.9603], ["O", 0.573, 0.0364, 0.7163], ["Tm", 0.3836, 0.3411, 0.8717], ["O", 0.6884, 0.3461, 0.7199], ["O", 0.1725, 0.8374, 0.6585], ["O", 0.5264, 0.0029, 0.6561], ["O", 0.3516, 0.122, 0.7142], ["Tm", 0.1088, 0.1423, 0.8055], ["Tm", 0.9987, 0.7922, 0.9334], ["Tm", 0.8141, 0.5313, 0.7511], ["O", 0.7861, 0.6212, 0.8047], ["O", 0.3769, 0.5386, 0.8547], ["O", 0.4581, 0.4742, 0.7913], ["O", 0.6727, 0.3377, 0.6578], ["O", 0.0624, 0.973, 0.9045], ["Tm", 0.661, 0.1816, 0.7548], ["O", 0.7108, 0.7913, 0.8542], ["Ti", 0.9969, 0.7956, 0.8047], ["Tm", 0.3295, 0.4953, 0.9362], ["O", 0.1605, 0.3069, 0.6577], ["O", 0.6325, 0.8146, 0.7196], ["Tm", 0.5216, 0.7139, 0.8822], ["O", 0.5539, 0.9085, 0.9065], ["Tm", 0.704, 0.9989, 0.6859], ["O", 0.1615, 0.3322, 0.964], ["O", 0.493, 0.4911, 0.6574], ["Tm", 0.5433, 0.0773, 0.8793], ["Tm", 0.1638, 0.6298, 0.8724], ["O", 0.0553, 0.9341, 0.7203], ["O", 0.9045, 0.082, 0.7118], ["Tm", 0.7259, 0.9581, 0.8176], ["Tm", 0.2951, 0.4948, 0.6814], ["O", 0.5018, 0.9964, 0.9618], ["O", 0.8814, 0.0867, 0.9125], ["O", 0.8116, 0.5737, 0.9094], ["O", 0.0101, 0.5117, 0.6565], ["O", 0.9898, 0.9682, 0.9648], ["O", 0.5079, 0.5102, 0.9643], ["O", 0.8071, 0.6644, 0.964], ["O", 0.3354, 0.6221, 0.7609], ["Tm", 0.1863, 0.9627, 0.8687], ["Tm", 0.9807, 0.3737, 0.8094], ["O", 0.9284, 0.164, 0.8301], ["O", 0.6169, 0.0731, 0.8349], ["O", 0.9121, 0.4022, 0.7671], ["O", 0.1443, 0.7704, 0.9044], ["Tm", 0.1388, 0.1413, 0.9379], ["Tm", 0.5032, 0.3109, 0.6907], ["O", 0.8311, 0.1891, 0.9628], ["O", 0.3426, 0.6813, 0.6579], ["O", 0.1717, 0.8339, 0.9639]]}, "structure_after_r2scan": {"lattice_angstrom": [[9.228, 5.328, 0.0], [-9.228, 5.328, 0.0], [0.0, 0.0, 44.178]], "sites_fractional": [["Si", 0.0017, 0.5047, 0.6199], ["Si", 0.1686, 0.8347, 0.621], ["Si", 0.9967, 0.9949, 0.6202], ["Si", 0.1616, 0.3253, 0.6201], ["Si", 0.3339, 0.6703, 0.6214], ["Si", 0.3308, 0.166, 0.6209], ["Si", 0.4984, 0.4969, 0.6192], ["Si", 0.6644, 0.8264, 0.6197], ["Si", 0.5076, 0.0021, 0.6196], ["Si", 0.6683, 0.3335, 0.62], ["Si", 0.8317, 0.6642, 0.6203], ["Si", 0.8344, 0.168, 0.6199], ["C", 0.1688, 0.669, 0.6063], ["C", 0.3362, 0.0009, 0.6071], ["C", 0.164, 0.1622, 0.6057], ["C", 0.3303, 0.4987, 0.6073], ["C", 0.5006, 0.8318, 0.606], ["C", 0.4995, 0.3311, 0.6063], ["C", 0.6659, 0.6629, 0.6055], ["C", 0.831, 0.998, 0.6066], ["C", 0.6695, 0.1689, 0.6054], ["C", 0.8331, 0.4999, 0.6058], ["C", 0.9997, 0.8304, 0.6064], ["C", 0.0005, 0.3349, 0.6064], ["Si", 0.1673, 0.6673, 0.5635], ["Si", 0.3337, 0.0002, 0.5638], ["Si", 0.1661, 0.1657, 0.5633], ["Si", 0.3324, 0.4999, 0.5638], ["Si", 0.4998, 0.8327, 0.5634], ["Si", 0.4999, 0.3326, 0.5634], ["Si", 0.6667, 0.6659, 0.5631], ["Si", 0.8327, 0.9996, 0.5636], ["Si", 0.6672, 0.1672, 0.5631], ["Si", 0.8331, 0.5, 0.5633], ["Si", 0.0001, 0.8325, 0.5636], ["Si", 0.0, 0.3336, 0.5635], ["C", 0.1667, 0.5, 0.5492], ["C", 0.3333, 0.8333, 0.5492], ["C", 0.1667, 1.0, 0.5492], ["C", 0.3333, 0.3333, 0.5492], ["C", 0.5, 0.6667, 0.5492], ["C", 0.5, 0.1667, 0.5492], ["C", 0.6667, 0.5, 0.5492], ["C", 0.8333, 0.8333, 0.5492], ["C", 0.6667, 1.0, 0.5492], ["C", 0.8333, 0.3333, 0.5492], ["C", 0.0, 0.6667, 0.5492], ["C", 0.0, 0.1667, 0.5492], ["Si", 0.1667, 0.5, 0.5063], ["Si", 0.3333, 0.8333, 0.5063], ["Si", 0.1667, 1.0, 0.5063], ["Si", 0.3333, 0.3333, 0.5063], ["Si", 0.5, 0.6667, 0.5063], ["Si", 0.5, 0.1667, 0.5063], ["Si", 0.6667, 0.5, 0.5063], ["Si", 0.8333, 0.8333, 0.5063], ["Si", 0.6667, 1.0, 0.5063], ["Si", 0.8333, 0.3333, 0.5063], ["Si", 0.0, 0.6667, 0.5063], ["Si", 0.0, 0.1667, 0.5063], ["C", 0.1667, 0.6667, 0.4921], ["C", 0.3333, 0.0, 0.4921], ["C", 0.1667, 0.1667, 0.4921], ["C", 0.3333, 0.5, 0.4921], ["C", 0.5, 0.8333, 0.4921], ["C", 0.5, 0.3333, 0.4921], ["C", 0.6667, 0.6667, 0.4921], ["C", 0.8333, 0.0, 0.4921], ["C", 0.6667, 0.1667, 0.4921], ["C", 0.8333, 0.5, 0.4921], ["C", 0.0, 0.8333, 0.4921], ["C", 0.0, 0.3333, 0.4921], ["Si", 0.1667, 0.6667, 0.4493], ["Si", 0.3333, 0.0, 0.4493], ["Si", 0.1667, 0.1667, 0.4493], ["Si", 0.3333, 0.5, 0.4493], ["Si", 0.5, 0.8333, 0.4493], ["Si", 0.5, 0.3333, 0.4493], ["Si", 0.6667, 0.6667, 0.4493], ["Si", 0.8333, 0.0, 0.4493], ["Si", 0.6667, 0.1667, 0.4493], ["Si", 0.8333, 0.5, 0.4493], ["Si", 0.0, 0.8333, 0.4493], ["Si", 0.0, 0.3333, 0.4493], ["C", 1.0, 0.5, 0.4352], ["C", 0.1667, 0.8333, 0.4352], ["C", 0.0, 0.0, 0.4352], ["C", 0.1667, 0.3333, 0.4352], ["C", 0.3333, 0.6667, 0.4352], ["C", 0.3333, 0.1667, 0.4352], ["C", 0.5, 0.5, 0.4352], ["C", 0.6667, 0.8333, 0.4352], ["C", 0.5, 1.0, 0.4352], ["C", 0.6667, 0.3333, 0.4352], ["C", 0.8333, 0.6667, 0.4352], ["C", 0.8333, 0.1667, 0.4352], ["Si", 1.0, 0.5, 0.3923], ["Si", 0.1667, 0.8333, 0.3923], ["Si", 0.0, 0.0, 0.3923], ["Si", 0.1667, 0.3333, 0.3923], ["Si", 0.3333, 0.6667, 0.3923], ["Si", 0.3333, 0.1667, 0.3923], ["Si", 0.5, 0.5, 0.3923], ["Si", 0.6667, 0.8333, 0.3923], ["Si", 0.5, 1.0, 0.3923], ["Si", 0.6667, 0.3333, 0.3923], ["Si", 0.8333, 0.6667, 0.3923], ["Si", 0.8333, 0.1667, 0.3923], ["C", 0.1667, 0.6667, 0.3781], ["C", 0.3333, 0.0, 0.3781], ["C", 0.1667, 0.1667, 0.3781], ["C", 0.3333, 0.5, 0.3781], ["C", 0.5, 0.8333, 0.3781], ["C", 0.5, 0.3333, 0.3781], ["C", 0.6667, 0.6667, 0.3781], ["C", 0.8333, 0.0, 0.3781], ["C", 0.6667, 0.1667, 0.3781], ["C", 0.8333, 0.5, 0.3781], ["C", 0.0, 0.8333, 0.3781], ["C", 0.0, 0.3333, 0.3781], ["H", 0.1667, 0.6667, 0.3538], ["H", 0.3333, 0.0, 0.3538], ["H", 0.1667, 0.1667, 0.3538], ["H", 0.3333, 0.5, 0.3538], ["H", 0.5, 0.8333, 0.3538], ["H", 0.5, 0.3333, 0.3538], ["H", 0.6667, 0.6667, 0.3538], ["H", 0.8333, 0.0, 0.3538], ["H", 0.6667, 0.1667, 0.3538], ["H", 0.8333, 0.5, 0.3538], ["H", 0.0, 0.8333, 0.3538], ["H", 0.0, 0.3333, 0.3538], ["Si", 0.0017, 0.5047, 0.999], ["Si", 0.1696, 0.8347, 0.0006], ["Si", 0.9959, 0.9929, 0.001], ["Si", 0.163, 0.3312, 0.0008], ["Si", 0.3341, 0.6674, 0.0013], ["Si", 0.3335, 0.1675, 0.9991], ["Si", 0.5008, 0.5018, 0.0019], ["Si", 0.6679, 0.8416, 0.9985], ["Si", 0.5001, 0.0004, 0.9984], ["Si", 0.6667, 0.3375, 0.9993], ["Si", 0.829, 0.6666, 0.0021], ["Si", 0.8346, 0.1725, 0.9998], ["C", 0.1677, 0.6678, 0.0145], ["C", 0.3351, 0.0023, 0.0138], ["C", 0.1643, 0.1642, 0.014], ["C", 0.3323, 0.4986, 0.0144], ["C", 0.5006, 0.8352, 0.0142], ["C", 0.5004, 0.3343, 0.014], ["C", 0.6655, 0.672, 0.0143], ["C", 0.8342, 0.0041, 0.0139], ["C", 0.6657, 0.1695, 0.0129], ["C", 0.8328, 0.5011, 0.014], ["C", 0.9992, 0.8295, 0.0149], ["C", 0.0001, 0.3371, 0.0141], ["Si", 0.1667, 0.6667, 0.057], ["Si", 0.334, 0.0004, 0.0566], ["Si", 0.166, 0.1659, 0.0568], ["Si", 0.333, 0.4995, 0.0572], ["Si", 0.5004, 0.8339, 0.0567], ["Si", 0.5001, 0.3328, 0.0569], ["Si", 0.6663, 0.6682, 0.0571], ["Si", 0.8333, 0.0009, 0.0567], ["Si", 0.666, 0.1672, 0.0564], ["Si", 0.8333, 0.4998, 0.0569], ["Si", 0.0, 0.8323, 0.0574], ["Si", 0.9998, 0.3339, 0.0568], ["C", 0.1667, 0.5, 0.0711], ["C", 0.3333, 0.8333, 0.0711], ["C", 0.1667, 1.0, 0.0711], ["C", 0.3333, 0.3333, 0.0711], ["C", 0.5, 0.6667, 0.0711], ["C", 0.5, 0.1667, 0.0711], ["C", 0.6667, 0.5, 0.0711], ["C", 0.8333, 0.8333, 0.0711], ["C", 0.6667, 1.0, 0.0711], ["C", 0.8333, 0.3333, 0.0711], ["C", 0.0, 0.6667, 0.0711], ["C", 0.0, 0.1667, 0.0711], ["Si", 0.1667, 0.5, 0.114], ["Si", 0.3333, 0.8333, 0.114], ["Si", 0.1667, 1.0, 0.114], ["Si", 0.3333, 0.3333, 0.114], ["Si", 0.5, 0.6667, 0.114], ["Si", 0.5, 0.1667, 0.114], ["Si", 0.6667, 0.5, 0.114], ["Si", 0.8333, 0.8333, 0.114], ["Si", 0.6667, 1.0, 0.114], ["Si", 0.8333, 0.3333, 0.114], ["Si", 0.0, 0.6667, 0.114], ["Si", 0.0, 0.1667, 0.114], ["C", 0.1667, 0.6667, 0.1283], ["C", 0.3333, 0.0, 0.1283], ["C", 0.1667, 0.1667, 0.1283], ["C", 0.3333, 0.5, 0.1283], ["C", 0.5, 0.8333, 0.1283], ["C", 0.5, 0.3333, 0.1283], ["C", 0.6667, 0.6667, 0.1283], ["C", 0.8333, 0.0, 0.1283], ["C", 0.6667, 0.1667, 0.1283], ["C", 0.8333, 0.5, 0.1283], ["C", 0.0, 0.8333, 0.1283], ["C", 0.0, 0.3333, 0.1283], ["Si", 0.1667, 0.6667, 0.171], ["Si", 0.3333, 0.0, 0.171], ["Si", 0.1667, 0.1667, 0.171], ["Si", 0.3333, 0.5, 0.171], ["Si", 0.5, 0.8333, 0.171], ["Si", 0.5, 0.3333, 0.171], ["Si", 0.6667, 0.6667, 0.171], ["Si", 0.8333, 0.0, 0.171], ["Si", 0.6667, 0.1667, 0.171], ["Si", 0.8333, 0.5, 0.171], ["Si", 0.0, 0.8333, 0.171], ["Si", 0.0, 0.3333, 0.171], ["C", 1.0, 0.5, 0.1851], ["C", 0.1667, 0.8333, 0.1851], ["C", 0.0, 0.0, 0.1851], ["C", 0.1667, 0.3333, 0.1851], ["C", 0.3333, 0.6667, 0.1851], ["C", 0.3333, 0.1667, 0.1851], ["C", 0.5, 0.5, 0.1851], ["C", 0.6667, 0.8333, 0.1851], ["C", 0.5, 1.0, 0.1851], ["C", 0.6667, 0.3333, 0.1851], ["C", 0.8333, 0.6667, 0.1851], ["C", 0.8333, 0.1667, 0.1851], ["Si", 1.0, 0.5, 0.228], ["Si", 0.1667, 0.8333, 0.228], ["Si", 0.0, 0.0, 0.228], ["Si", 0.1667, 0.3333, 0.228], ["Si", 0.3333, 0.6667, 0.228], ["Si", 0.3333, 0.1667, 0.228], ["Si", 0.5, 0.5, 0.228], ["Si", 0.6667, 0.8333, 0.228], ["Si", 0.5, 1.0, 0.228], ["Si", 0.6667, 0.3333, 0.228], ["Si", 0.8333, 0.6667, 0.228], ["Si", 0.8333, 0.1667, 0.228], ["C", 0.1667, 0.6667, 0.2423], ["C", 0.3333, 0.0, 0.2423], ["C", 0.1667, 0.1667, 0.2423], ["C", 0.3333, 0.5, 0.2423], ["C", 0.5, 0.8333, 0.2423], ["C", 0.5, 0.3333, 0.2423], ["C", 0.6667, 0.6667, 0.2423], ["C", 0.8333, 0.0, 0.2423], ["C", 0.6667, 0.1667, 0.2423], ["C", 0.8333, 0.5, 0.2423], ["C", 0.0, 0.8333, 0.2423], ["C", 0.0, 0.3333, 0.2423], ["H", 0.1667, 0.6667, 0.2665], ["H", 0.3333, 0.0, 0.2665], ["H", 0.1667, 0.1667, 0.2665], ["H", 0.3333, 0.5, 0.2665], ["H", 0.5, 0.8333, 0.2665], ["H", 0.5, 0.3333, 0.2665], ["H", 0.6667, 0.6667, 0.2665], ["H", 0.8333, 0.0, 0.2665], ["H", 0.6667, 0.1667, 0.2665], ["H", 0.8333, 0.5, 0.2665], ["H", 0.0, 0.8333, 0.2665], ["H", 0.0, 0.3333, 0.2665], ["O", 0.837, 0.1759, 0.6573], ["O", 0.0457, 0.706, 0.7716], ["O", 0.1717, 0.3944, 0.7199], ["Tm", 0.2373, 0.9534, 0.7507], ["O", 0.5513, 0.5355, 0.9066], ["O", 0.6596, 0.8065, 0.6568], ["O", 0.1937, 0.1609, 0.8505], ["O", 0.3341, 0.6603, 0.9643], ["O", 0.805, 0.6598, 0.7232], ["O", 0.6401, 0.3122, 0.7816], ["Tm", 0.136, 0.5453, 0.7463], ["Tm", 0.3652, 0.8973, 0.6876], ["O", 0.6088, 0.4026, 0.8485], ["O", 0.4551, 0.429, 0.7118], ["Tm", 0.7767, 0.6152, 0.8637], ["O", 0.447, 0.9878, 0.7703], ["Ti", 0.6127, 0.4251, 0.8069], ["Tm", 0.1168, 0.1002, 0.6913], ["O", 0.3244, 0.171, 0.658], ["O", 0.1891, 0.9351, 0.8115], ["O", 0.9742, 0.5343, 0.716], ["O", 0.7278, 0.9817, 0.7698], ["Tm", 0.4059, 0.9095, 0.8156], ["O", 0.0002, 0.3875, 0.8833], ["Tm", 0.6522, 0.6383, 0.689], ["Tm", 0.0238, 0.1907, 0.8776], ["O", 0.277, 0.7668, 0.7277], ["O", 0.3404, 0.8576, 0.8614], ["O", 0.3927, 0.1273, 0.8837], ["Tm", 0.3368, 0.8157, 0.9335], ["O", 0.9986, 0.5103, 0.9623], ["O", 0.2275, 0.3053, 0.9047], ["Tm", 0.4989, 0.8154, 0.7509], ["O", 0.1574, 0.5642, 0.8238], ["O", 0.3307, 0.1721, 0.9625], ["Tm", 0.3151, 0.3678, 0.7517], ["O", 0.6924, 0.1792, 0.9133], ["O", 0.1605, 0.3373, 0.793], ["Tm", 0.9948, 0.7132, 0.6901], ["O", 0.9271, 0.8948, 0.7937], ["Ti", 0.6674, 0.5134, 0.9401], ["O", 0.9876, 0.9823, 0.6567], ["Tm", 0.8575, 0.8864, 0.7424], ["O", 0.2134, 0.1389, 0.7614], ["Tm", 0.8771, 0.3674, 0.927], ["O", 0.6791, 0.8684, 0.9616], ["Tm", 0.3483, 0.5506, 0.8101], ["O", 0.4985, 0.7804, 0.8053], ["O", 0.8245, 0.6602, 0.6579], ["Tm", 0.8563, 0.3512, 0.6849], ["O", 0.315, 0.6317, 0.9045], ["O", 0.9963, 0.7195, 0.8474], ["Ti", 0.712, 0.0253, 0.9343], ["O", 0.674, 0.3659, 0.9608], ["O", 0.5759, 0.9992, 0.7166], ["Tm", 0.3911, 0.3257, 0.8726], ["O", 0.6944, 0.3128, 0.7204], ["O", 0.1742, 0.8374, 0.6585], ["O", 0.5321, 0.0069, 0.6562], ["O", 0.3503, 0.0716, 0.711], ["Tm", 0.1147, 0.1168, 0.8053], ["Tm", 0.9991, 0.7873, 0.9337], ["Tm", 0.8196, 0.503, 0.7523], ["O", 0.7878, 0.593, 0.8028], ["O", 0.3958, 0.5212, 0.8547], ["O", 0.4608, 0.4356, 0.7928], ["O", 0.6757, 0.3352, 0.6576], ["O", 0.064, 0.9707, 0.9037], ["Tm", 0.6636, 0.1481, 0.755], ["O", 0.7174, 0.7738, 0.8545], ["Ti", 0.9995, 0.7704, 0.8053], ["Tm", 0.332, 0.4901, 0.9362], ["O", 0.1546, 0.3087, 0.6574], ["O", 0.645, 0.7901, 0.7193], ["Tm", 0.5255, 0.7033, 0.8819], ["O", 0.5545, 0.8993, 0.9064], ["Tm", 0.7212, 0.9847, 0.6859], ["O", 0.1621, 0.3269, 0.9635], ["O", 0.4926, 0.4916, 0.6564], ["Tm", 0.5501, 0.0664, 0.8782], ["Tm", 0.1574, 0.6192, 0.8718], ["O", 0.0571, 0.9045, 0.7185], ["O", 0.9149, 0.0607, 0.7126], ["Tm", 0.7328, 0.9333, 0.8174], ["Tm", 0.3055, 0.4842, 0.6812], ["O", 0.5031, 0.9908, 0.9616], ["O", 0.8743, 0.0741, 0.9125], ["O", 0.8175, 0.5586, 0.9104], ["O", 0.9992, 0.519, 0.6568], ["O", 0.9908, 0.9643, 0.9646], ["O", 0.5107, 0.506, 0.9642], ["O", 0.8083, 0.6599, 0.964], ["O", 0.3504, 0.5892, 0.7607], ["Tm", 0.1893, 0.9488, 0.8687], ["Tm", 0.9885, 0.3518, 0.812], ["O", 0.9343, 0.1379, 0.8305], ["O", 0.6179, 0.0462, 0.8335], ["O", 0.9212, 0.3791, 0.7696], ["O", 0.1444, 0.765, 0.9042], ["Tm", 0.1477, 0.1362, 0.939], ["Tm", 0.501, 0.2705, 0.6909], ["O", 0.8321, 0.1854, 0.9626], ["O", 0.336, 0.6781, 0.6592], ["O", 0.1742, 0.833, 0.9635]]}, "definitions": "The barrier for holes is the channel's valence edge less the insulator's, and that for electrons is the insulator's conduction edge less the channel's. By our own rule, the glass's valence edge passes over one filled level for every 20 anions, which in oxides usually puts it 0.2 to 0.7 eV under the highest, and with nitrogen can put it further. Its conduction edge passes over up to as many empty levels that are spread over fewer than ten atoms.", "run_times": ["r²SCAN and HSE06 on the channel's crystal in our DFT code (8 atoms): 8 s on 16 vCPUs (Intel Xeon).", "melt, quench and vibrations of the glass with PET-MAD, 6 runs (102 atoms): 2,441 to 3,265 s each on 4 vCPUs (AMD EPYC).", "r²SCAN relaxation of the glass in our DFT code, 6 runs (102 atoms): 135 to 993 s each on 16 vCPUs (AMD EPYC, Intel Xeon).", "levels of the glass in our DFT code, once with HSE06 and twice with dielectric-dependent PBE0, 6 runs (102 atoms): 240 to 572 s each on 16 vCPUs (AMD EPYC, Intel Xeon).", "melt and quench of the insulator on the channel with PET-MAD, 10 runs (272 atoms): 594 to 1,373 s each on 16 vCPUs (AMD EPYC, Intel Xeon).", "r²SCAN relaxation of the stack in our DFT code, 10 runs (368 atoms): 253 to 580 s each on 16 vCPUs (Intel Xeon)."]}